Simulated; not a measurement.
{"formula": "Ba3Fe2SnO9", "space_group": "P-3m1", "property": "plasma frequency and Fermi velocity", "method": {"name": "r²SCAN+U (U = 2.5 eV on Fe)", "program": "The DFT code and BoltzTraP2 26.3.1", "known_error": "In our tests on 28 metals, its plasma frequencies missed the measured ones by 13% in the median and were mostly too high, most of all in the magnets Fe and FeSn, at 1.7 and 2.6 times the measured."}, "notes": ["BoltzTraP2 interpolated the bands from 884 irreducible k-points. The sums over the Fermi surface are at 300 K, without spin–orbit coupling. The plasma frequency is Drude's, unscreened. All electrons are taken to have one mean free path λ, which isn't calculated. Correlations that make electrons heavier are left out.", "These figures depend on the U, and this method can leave a real Mott insulator metallic.", "These are the figures of the magnetic order that is given, and can change much with that order.", "The remaining notes are on the crystal's structure and ground state.", "r²SCAN+U can choose the wrong magnetic order, or give one to a crystal that really has none."], "caution": "The crystal's structure or ground state is in some doubt; see the notes after the results.", "structure": {"cell": {"a": 5.692, "c": 6.957}, "sites": [["Ba", "1a", 0, 0, 0], ["Ba", "2d", "1/3", "2/3", 0.3288], ["Fe", "2d", "1/3", "2/3", 0.8351], ["Sn", "1b", 0, 0, 0.5], ["O", "3e", 0.5, 0, 0], ["O", "6i", 0.1706, 0.8294, 0.6725]], "relaxed_in": "r²SCAN+U (U = 2.5 eV on Fe)", "starting_structure": "a calculated one from the Alexandria database"}, "values": {"plasma_frequency_eV": 1.64, "rms_fermi_velocity_1e5_m_per_s": 2.65, "resistivity_times_mean_free_path_1e-16_ohm_m2": 60.0, "lowest_plasma_frequency_eV": 1.63, "highest_plasma_frequency_eV": 1.66, "resistivity_times_mean_free_path_along_best_axis_1e-16_ohm_m2": 58.2, "resistivity_times_mean_free_path_along_worst_axis_1e-16_ohm_m2": 60.9, "spin_polarisation_of_current_percent": 89}, "ground_state": {"method": "r²SCAN+U", "program": "dft", "energy_above_hull_meV_per_atom": 51, "magnetic_order": "ferromagnetic"}, "notes_on_the_results": {"notes": ["The plasma frequency is 1.63 eV in the ab plane and 1.66 along c, with a root mean square of 1.64.", "The resistivity times λ is 60.9 × 10⁻¹⁶ Ω m² in the ab plane and 58.2 along c, with a harmonic mean of 60.0.", "The mean plasma frequency is 1.59 eV for the majority spin and 0.38 eV for the minority spin, which add in squares. In these sums the two spins have 0.11 and 0.08 states per eV and atom, with root-mean-square velocities of 3.38 and 0.95 × 10⁵ m/s. With one relaxation time, the current's spin polarisation is 89%, in favour of the majority spin.", "The remaining notes are on the crystal's structure and ground state.", "The ground state's Fermi level lies about 1.4 eV below a gap of about 0.4 eV, with 2 holes between them for every 15 atoms.", "The crystal comes out as a metal with its U, which suits insulators: a U favours moments, and an order of charges or orbitals that would open a gap can be missed."]}, "run_times": {"this_property": ["r²SCAN+U single point with band energies, 8 runs (15 atoms, 486 k-points, spin-polarised): from 22 s (bands at 55 k-points) to 70 s (bands at 320 k-points) on 16 vCPUs (AMD EPYC), summing to 6.9 min.", "BoltzTraP2, band interpolation and Boltzmann transport, 4 runs (15 atoms): from 4 s (15 bands, 55 irreducible k-points) to 8 s (16 bands, 884 irreducible k-points) on 4 vCPUs (Intel Xeon), summing to 21 s.", "Together these used 1.9 vCPU-hours."]}}